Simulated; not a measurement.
{"formula": "La2SiO5", "space_group": "P2_1/c", "property": "Raman spectrum", "method": {"name": "harmonic modes at Γ, from force constants, Born charges and Raman tensors by perturbation theory in r²SCAN, with Placzek's formula for a powder's areas at 532 nm and 300 K, off resonance", "program": "The DFT code, with our own scripts for the modes, their symmetries and their areas", "known_error": "In our tests on 40 insulators, half of 110 measured Raman lines were met within 1.4%, and nine in ten within 7%; the line of largest area was the one that is measured strongest in 8 of 10 crystals (whose spectra we took from memory), and no efficiency was set against a measured one."}, "notes": ["Strongest means of largest area. Widths aren't calculated, and a narrow line may stand taller.", "Only a few kinds of bond are examined in naming a mode's motion, so it may also stretch others.", "The remaining notes are on the crystal's structure and ground state.", "The gap in r²SCAN is typically 20 to 30% too narrow, by our tests."], "caution": "Some of these results are doubtful; see the notes after them.", "values": {"lines_allowed_by_symmetry": 48, "strongest_line_cm-1": 321, "strongest_line_percent_of_area": 10, "strongest_line_efficiency_1e-9_per_cm_per_sr": 37, "total_efficiency_1e-9_per_cm_per_sr": 380, "lines": [{"frequency_cm-1": 83, "symmetry": "Bg", "area_percent_of_strongest": 1, "kinetic_energy_and_motion": "La 77%, O 19%"}, {"frequency_cm-1": 89, "symmetry": "Ag", "area_percent_of_strongest": 4, "kinetic_energy_and_motion": "La 86%"}, {"frequency_cm-1": 93, "symmetry": "Ag", "area_percent_of_strongest": 5, "kinetic_energy_and_motion": "La 87%"}, {"frequency_cm-1": 103, "symmetry": "Ag", "area_percent_of_strongest": 36, "kinetic_energy_and_motion": "La 92%"}, {"frequency_cm-1": 103, "symmetry": "Bg", "area_percent_of_strongest": 7, "kinetic_energy_and_motion": "La 96%"}, {"frequency_cm-1": 105, "symmetry": "Ag", "area_percent_of_strongest": 33, "kinetic_energy_and_motion": "La 91%"}, {"frequency_cm-1": 136, "symmetry": "Bg", "area_percent_of_strongest": 7, "kinetic_energy_and_motion": "La 86%"}, {"frequency_cm-1": 138, "symmetry": "Ag", "area_percent_of_strongest": 6, "kinetic_energy_and_motion": "La 94%"}, {"frequency_cm-1": 147, "symmetry": "Ag", "area_percent_of_strongest": 22, "kinetic_energy_and_motion": "La 66%, O 27%"}, {"frequency_cm-1": 148, "symmetry": "Bg", "area_percent_of_strongest": 5, "kinetic_energy_and_motion": "O 73%, La 18%"}, {"frequency_cm-1": 157, "symmetry": "Ag", "area_percent_of_strongest": 59, "kinetic_energy_and_motion": "O 60%, La 36%"}, {"frequency_cm-1": 164, "symmetry": "Bg", "area_percent_of_strongest": 7, "kinetic_energy_and_motion": "O 47%, La 46%"}, {"frequency_cm-1": 170, "symmetry": "Bg", "area_percent_of_strongest": 1, "kinetic_energy_and_motion": "La 70%, O 18%"}, {"frequency_cm-1": 183, "symmetry": "Bg", "area_percent_of_strongest": 19, "kinetic_energy_and_motion": "La 53%, O 41%"}, {"frequency_cm-1": 189, "symmetry": "Ag", "area_percent_of_strongest": 55, "kinetic_energy_and_motion": "O 66%, La 18%, Si 17%"}, {"frequency_cm-1": 198, "symmetry": "Bg", "area_percent_of_strongest": 20, "kinetic_energy_and_motion": "O 65%, La 31%"}, {"frequency_cm-1": 210, "symmetry": "Ag", "area_percent_of_strongest": 22, "kinetic_energy_and_motion": "O 79%, La 15%; stretches La–O"}, {"frequency_cm-1": 211, "symmetry": "Bg", "area_percent_of_strongest": 8, "kinetic_energy_and_motion": "La 48%, O 40%"}, {"frequency_cm-1": 223, "symmetry": "Ag", "area_percent_of_strongest": 8, "kinetic_energy_and_motion": "O 81%; turns SiO₄ groups"}, {"frequency_cm-1": 238, "symmetry": "Bg", "area_percent_of_strongest": 10, "kinetic_energy_and_motion": "O 65%, La 30%"}, {"frequency_cm-1": 239, "symmetry": "Ag", "area_percent_of_strongest": 4, "kinetic_energy_and_motion": "O 88%; turns SiO₄ groups"}, {"frequency_cm-1": 242, "symmetry": "Bg", "area_percent_of_strongest": 22, "kinetic_energy_and_motion": "O 62%, La 26%"}, {"frequency_cm-1": 259, "symmetry": "Bg", "area_percent_of_strongest": 22, "kinetic_energy_and_motion": "O 80%"}, {"frequency_cm-1": 265, "symmetry": "Ag", "area_percent_of_strongest": 77, "kinetic_energy_and_motion": "O 78%, Si 21%; shifts SiO₄ groups"}, {"frequency_cm-1": 299, "symmetry": "Ag", "area_percent_of_strongest": 56, "kinetic_energy_and_motion": "O 90%; stretches La–O"}, {"frequency_cm-1": 321, "symmetry": "Bg", "area_percent_of_strongest": 100, "kinetic_energy_and_motion": "O 96%; stretches La–O"}, {"frequency_cm-1": 323, "symmetry": "Bg", "area_percent_of_strongest": 2, "kinetic_energy_and_motion": "O 96%; stretches La–O"}, {"frequency_cm-1": 337, "symmetry": "Ag", "area_percent_of_strongest": 47, "kinetic_energy_and_motion": "O 99%; stretches La–O"}, {"frequency_cm-1": 365, "symmetry": "Ag", "area_percent_of_strongest": 94, "kinetic_energy_and_motion": "O 99%; bends SiO₄ groups"}, {"frequency_cm-1": 367, "symmetry": "Bg", "area_percent_of_strongest": 2, "kinetic_energy_and_motion": "O 97%; bends SiO₄ groups"}, {"frequency_cm-1": 378, "symmetry": "Ag", "area_percent_of_strongest": 59, "kinetic_energy_and_motion": "O 98%; bends SiO₄ groups"}, {"frequency_cm-1": 408, "symmetry": "Ag", "area_percent_of_strongest": 35, "kinetic_energy_and_motion": "O 88%; stretches La–O"}, {"frequency_cm-1": 414, "symmetry": "Bg", "area_percent_of_strongest": 32, "kinetic_energy_and_motion": "O 95%; bends SiO₄ groups"}, {"frequency_cm-1": 458, "symmetry": "Bg", "area_percent_of_strongest": 14, "kinetic_energy_and_motion": "O 89%; stretches La–O"}, {"frequency_cm-1": 476, "symmetry": "Ag", "area_percent_of_strongest": 2, "kinetic_energy_and_motion": "O 76%, Si 24%; bends SiO₄ groups"}, {"frequency_cm-1": 514, "symmetry": "Bg", "area_percent_of_strongest": 1, "kinetic_energy_and_motion": "O 80%, Si 19%; bends SiO₄ groups"}, {"frequency_cm-1": 520, "symmetry": "Bg", "area_percent_of_strongest": "<1", "kinetic_energy_and_motion": "O 74%, Si 25%; bends SiO₄ groups"}, {"frequency_cm-1": 521, "symmetry": "Ag", "area_percent_of_strongest": 6, "kinetic_energy_and_motion": "O 76%, Si 23%; bends SiO₄ groups"}, {"frequency_cm-1": 540, "symmetry": "Ag", "area_percent_of_strongest": "<1", "kinetic_energy_and_motion": "O 83%, Si 16%; bends SiO₄ groups"}, {"frequency_cm-1": 552, "symmetry": "Bg", "area_percent_of_strongest": 2, "kinetic_energy_and_motion": "O 80%, Si 20%; bends SiO₄ groups"}, {"frequency_cm-1": 837, "symmetry": "Ag", "area_percent_of_strongest": 8, "kinetic_energy_and_motion": "O 61%, Si 39%; stretches Si–O antisymmetrically"}, {"frequency_cm-1": 845, "symmetry": "Bg", "area_percent_of_strongest": "<1", "kinetic_energy_and_motion": "O 88%; stretches Si–O"}, {"frequency_cm-1": 850, "symmetry": "Bg", "area_percent_of_strongest": 4, "kinetic_energy_and_motion": "O 70%, Si 29%; stretches Si–O antisymmetrically"}, {"frequency_cm-1": 858, "symmetry": "Ag", "area_percent_of_strongest": 63, "kinetic_energy_and_motion": "O 97%; stretches Si–O symmetrically"}, {"frequency_cm-1": 894, "symmetry": "Bg", "area_percent_of_strongest": 7, "kinetic_energy_and_motion": "O 56%, Si 44%; stretches Si–O antisymmetrically"}, {"frequency_cm-1": 906, "symmetry": "Ag", "area_percent_of_strongest": 8, "kinetic_energy_and_motion": "O 55%, Si 45%; stretches Si–O antisymmetrically"}, {"frequency_cm-1": 980, "symmetry": "Bg", "area_percent_of_strongest": 9, "kinetic_energy_and_motion": "O 57%, Si 42%; stretches Si–O antisymmetrically"}, {"frequency_cm-1": 990, "symmetry": "Ag", "area_percent_of_strongest": 14, "kinetic_energy_and_motion": "O 55%, Si 45%; stretches Si–O antisymmetrically"}], "optical_modes_by_where_symmetry_allows_them": {"Raman": "24Ag + 24Bg", "infrared": "23Au + 22Bu"}, "mean_electronic_permittivity": 3.63}, "structure": {"cell": {"a": 9.307, "b": 7.591, "c": 7.023, "beta": 108.86}, "sites": [["La", "4e", 0.0106, 0.125, 0.233], ["La", "4e", 0.3895, 0.1566, 0.0947], ["Si", "4e", 0.299, 0.5755, 0.0421], ["O", "4e", 0.112, 0.1269, 0.9531], ["O", "4e", 0.1207, 0.6313, 0.9944], ["O", "4e", 0.2916, 0.0725, 0.3674], ["O", "4e", 0.3656, 0.0372, 0.7515], ["O", "4e", 0.4087, 0.7412, 0.0529]], "relaxed_in": "r²SCAN", "starting_structure": "a calculated one from the Materials Project"}, "ground_state": {"method": "r²SCAN", "program": "dft", "energy_above_hull_meV_per_atom": 0, "magnetic_order": "none"}, "notes_on_the_results": {"notes": ["The line at 365 cm⁻¹ is 94% as strong as the strongest, so a small error could make them change places.", "In the vibration at 321 cm⁻¹, with the largest move of an atom taken as 0.1 Å, the first-order changes of length include −0.08 to +0.08 Å for La–O (2.39 to 2.66 Å long, and changing most at 2.44).", "A separate calculation of its harmonic spectrum, by frozen waves, found no imaginary mode at its own wavevectors.", "The remaining notes are on the crystal's structure and ground state.", "Learned potentials relaxed some other structures of this formula and put them higher, and DFT didn't calculate them, so one may still be lower."]}, "run_times": {"this_property": ["r²SCAN DFPT Γ-point phonons, permittivity and Born charges with their ground state (32 atoms, 24 k-points, further k-points of its own for the field's response): 65 s on 16 vCPUs (AMD EPYC).", "r²SCAN DFPT Raman tensors and χ⁽²⁾ with their ground state (32 atoms, 12 k-points, 18-point k-mesh for the density and further k-points of its own for the field's response): 84 s on 16 vCPUs (AMD EPYC).", "Together these used 40 vCPU-minutes."]}}